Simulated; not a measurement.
{"formula": "NaCuAsO4", "space_group": "P2_1/c", "property": "orbital make-up of the electronic states", "method": {"name": "r²SCAN+U (U = 3 eV on Cu), with Löwdin's projections of the states", "program": "our DFT code", "known_error": "In our tests on eleven compounds of Cr to Ni, VASP's U, which acts on other orbitals than our DFT code's, gave the d states 1 to 9 points more of the valence edge, in one made the lowest empty state another band's, and moved the d states' centre up by up to 0.4 eV and the anion's p down by up to 0.6 in the five where those were compared, while another choice of orbitals often changes a share by 10 to 60% of itself."}, "notes": ["Our DFT code projects the states on free atoms' orbitals, made orthogonal by Löwdin's method, and our own script averages over energy, so counts and shares are approximate.", "A shell's centre is the mean energy of the middle 80% of its filled states, over all its element's atoms, and its marks are the means around their 10% and 90% points. Its count includes its share of the bonds, so a formally empty shell has one too.", "What a shell has below the lowest energy that is counted, as in the 2s bands of N, O and F, is left out, so its count can be short.", "Energies are from the valence-band top, and states are counted down to −12 eV, or −17 for As 4s. A shell may have gaps between its marks, so its centre is a mean and needn't be a level. Weight in a distant band can pull a mark far out, and the centre too.", "The U lowers the filled states of the shell that it acts on and raises the empty ones, so these figures depend on its size.", "The shares of the highest filled and the lowest empty state are means over any states that are degenerate with them. Those within 0.3 eV can differ, since a flatter band nearby can outweigh that state.", "The rest of the states lies in shells that aren't named, such as most elements' outer s, or in no orbital, as between the atoms. Most metals' empty p shells aren't projected on, so their neighbours' counts and shares take in part of that weight.", "The remaining notes are on the crystal's structure and ground state.", "In our tests on ten oxides and oxychlorides of divalent Cu, the gap in r²SCAN with a U missed measured ones by 0.4 eV on average, and was from 1.0 too narrow to 0.4 too wide.", "r²SCAN+U can choose the wrong magnetic order, or give one to a crystal that really has none."], "caution": "The crystal's structure or ground state is in some doubt; see the notes after the results.", "values": {"filled_shells": {"Cu 3d": {"electrons_per_atom": 9.2, "centre_eV": -3.15, "lower_mark_eV": -5.2, "upper_mark_eV": -1.0}, "As 4s": {"electrons_per_atom": 0.5, "centre_eV": -8.52, "lower_mark_eV": -9.1, "upper_mark_eV": -6.3}, "As 4p": {"electrons_per_atom": 1.2, "centre_eV": -4.73, "lower_mark_eV": -6.1, "upper_mark_eV": -2.3}, "O 2p": {"electrons_per_atom": 5.1, "centre_eV": -2.49, "lower_mark_eV": -6.0, "upper_mark_eV": -0.5}}, "shares_within_0.3_eV_of_the_valence_band_top_percent": {"O 2p": 80, "Cu 3d": 18, "the rest": 2}, "shares_within_0.3_eV_of_the_conduction_band_bottom_percent": {"Cu 3d": 70, "O 2p": 22, "As 4p": 1, "As 4s": 1, "the rest": 6}, "shares_of_the_highest_filled_state_percent": {"O 2p": 82, "Cu 3d": 15, "the rest": 2}, "shares_of_the_lowest_empty_state_percent": {"Cu 3d": 71, "O 2p": 19, "As 4p": 2, "As 4s": 1, "the rest": 7}}, "structure": {"cell": {"a": 5.984, "b": 10.796, "c": 10.405, "beta": 91.44}, "sites": [["Na", "4e", 0.126, 0.1508, 0.3806], ["Na", "4e", 0.3696, 0.6308, 0.1196], ["Cu", "4e", 0.1498, 0.6182, 0.5114], ["Cu", "4e", 0.3722, 0.1004, 0.7794], ["As", "4e", 0.1264, 0.6206, 0.8237], ["As", "4e", 0.3742, 0.1364, 0.0919], ["O", "4e", 0.1046, 0.03, 0.6685], ["O", "4e", 0.1175, 0.7143, 0.9544], ["O", "4e", 0.1327, 0.7021, 0.6853], ["O", "4e", 0.1449, 0.0439, 0.089], ["O", "4e", 0.3458, 0.2332, 0.2155], ["O", "4e", 0.361, 0.5333, 0.842], ["O", "4e", 0.3845, 0.5545, 0.377], ["O", "4e", 0.4012, 0.2049, 0.9484]], "relaxed_in": "r²SCAN+U (U = 3 eV on Cu)", "starting_structure": "a measured one from the Crystallography Open Database"}, "ground_state": {"method": "r²SCAN+U", "program": "our DFT code", "energy_above_hull_meV_per_atom": 0, "magnetic_order": "ferrimagnetic"}, "notes_on_the_results": {"notes": ["The remaining notes are on the crystal's structure and ground state.", "Its opposed Cu moments are equal, as in an antiferromagnet, and it counts as ferrimagnetic only because no symmetry relates their sites.", "The electrons with a U may settle in several states, and this is the lowest that a search found in this cell."]}, "run_times": {"this_property": ["Our DFT code, r²SCAN+U single point with density of states (56 atoms, 45 k-points, 360-point k-mesh for the density of states, spin-polarised): 9.3 min on 16 vCPUs (AMD EPYC)."]}}